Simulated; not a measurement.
{"formula": "TiPtP", "space_group": "Pnma", "property": "electric field gradients and quadrupole couplings", "method": {"name": "r²SCAN", "program": "dft", "known_error": "In our tests on 74 crystals, none a known magnet or with a U, 83 quadrupole couplings lay typically 10% from the measured ones, but small ones can be far off, and in four salts with nearly degenerate d orbitals Fe's Mössbauer splittings were mostly 1.6 to 3 times too large."}, "notes": ["The gradients are for atoms at rest. Vzz is the tensor's principal value of largest size. A coupling is the size of eQVzz/h, for the isotope's tabulated quadrupole moment Q (Stone, IAEA, INDC(NDS)-0833, 2021).", "Spin–orbit coupling is left out, which can move the gradients at and beside Pt. In our tests it moved some heavy elements' by next to nothing, and Bi's in Bi₂Se₃ by over half.", "The remaining notes are on the crystal's structure and ground state.", "r²SCAN can give a metal moments that are too large, or that the real one lacks, and can choose the wrong order."], "caution": "Some of these results are doubtful; see the notes after them.", "values": {"sites": {"Ti": {"Vzz_1e21_V_per_m2": -3.36, "asymmetry": 0.65, "Vzz_axis": "towards a neighbouring P", "isotope": "49Ti", "quadrupole_coupling_size_MHz": 20.1, "highest_NQR_line_MHz": 4.11}, "Pt": {"Vzz_1e21_V_per_m2": null}, "P": {"Vzz_1e21_V_per_m2": -3.16, "asymmetry": 0.9}}}, "structure": {"cell": {"a": 6.299, "b": 3.841, "c": 7.204}, "sites": [["Ti", "4c", 0.0323, 0.25, 0.1698], ["Pt", "4c", 0.1481, 0.25, 0.5676], ["P", "4c", 0.244, 0.25, 0.8813]], "relaxed_in": "r²SCAN", "starting_structure": "a calculated one from the Alexandria database"}, "ground_state": {"method": "r²SCAN", "program": "dft", "energy_above_hull_meV_per_atom": 96, "magnetic_order": "antiferromagnetic", "kind_of_order_is_decided_in_this_method": false}, "notes_on_the_results": {"notes": ["In 10²¹ V/m², Vzz comes out as −4.43 (asymmetry 0.08) at Pt. That isn't given as a value, since it's what is left of large parts that cancel, on which our codes have disagreed.", "At P, a coarser mesh of k-points may change the gradient by up to a quarter, or by 0.04 × 10²¹ V/m² where it is small.", "The gradients are those of the magnetic state, whose order, uneven filling of the orbitals or slight distortion can give a site a gradient or an asymmetry that the structure's symmetry forbids. Where it makes a site's atoms differ, the largest is given. Vzz runs from −3.36 to −3.13 at Ti and from −4.43 to −4.10 at Pt. An NQR line leaves out the hyperfine field of that order, which would split it.", "Where the asymmetry is near 1, Vzz's sign and axis say little.", "The remaining notes are on the crystal's structure and ground state.", "The magnetic order is undecided, since the lowest states are too close to rank with confidence.", "In its magnetic order, a distortion shifts atoms by up to 0.01 Å, which is averaged out in the structure that is given."]}, "run_times": {"this_property": ["r²SCAN single point with electric field gradients, 2 runs (24 atoms, spin-polarised): 98 s (264 k-points) and 2.7 min (550 k-points) on 16 vCPUs (Intel Xeon)."]}}